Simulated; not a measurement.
{"formula": "Ta2Zn3Ge", "space_group": "P6_3/mmc", "property": "Bader charges", "method": {"name": "r²SCAN, with Bader's analysis of the density", "program": "our DFT code", "known_error": "In our tests on over 100 crystals, our DFT code's and VASP's mean charges of an element differed by 0.01 e in the median, and by about 0.3 e at most, in perchlorates, where our DFT code's match a calculation with all the electrons."}, "notes": ["A Bader charge is not an oxidation state: in a salt it's usually smaller, and in an alloy it also counts how the atoms share the space.", "Our own script averages the atoms' charges, and gives any maximum of the density on a bond between two like atoms of a non-metal or metalloid to those atoms.", "Electrons between the atoms, as in an electride, count as an atom's unless the density has a maximum there.", "The values leave out spin–orbit coupling."], "structure": {"cell": {"a": 4.91, "c": 8.437}, "sites": [["Ta", "4f", "1/3", "2/3", 0.0624], ["Zn", "6h", 0.8276, 0.6552, 0.25], ["Ge", "2a", 0, 0, 0]], "relaxed_in": "r²SCAN", "starting_structure": "a calculated one from the Alexandria database"}, "values": {"mean_charges_e": {"Ta": 0.66, "Zn": -0.22, "Ge": -0.67}, "mean_basin_volumes_Å3": {"Ta": 16.7, "Zn": 12.7, "Ge": 16.4}}, "ground_state": {"method": "r²SCAN", "program": "our DFT code", "energy_above_hull_meV_per_atom": 60, "magnetic_order": "none"}, "run_times": {"this_property": ["Our DFT code, r²SCAN single point with Bader charges (12 atoms, 600 k-points): 44 s on 4 vCPUs (Intel Xeon)."]}}